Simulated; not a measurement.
{"formula": "CsTlTiTe3", "space_group": "C2/c", "property": "Bader charges", "method": {"name": "r²SCAN+rVV10, with Bader's analysis of the density", "program": "our DFT code", "known_error": "In our tests on over 100 crystals, our DFT code's and VASP's mean charges of an element differed by 0.01 e in the median, and by about 0.3 e at most, in perchlorates, where our DFT code's match a calculation with all the electrons."}, "notes": ["Sites are numbered by element in the order of the structure's list, and are given only where an element's atoms differ by 0.05 e or more.", "A Bader charge is not an oxidation state: in a salt it's usually smaller, and in an alloy it also counts how the atoms share the space.", "Our own script averages the atoms' charges, and gives any maximum of the density on a bond between two like atoms of a non-metal or metalloid to those atoms.", "The values leave out spin–orbit coupling.", "The remaining notes are on the crystal's structure and ground state.", "Without spin–orbit coupling, a narrow gap in r²SCAN+rVV10 of a compound of Sb, Te, Hg or Tl can be too wide as well as too narrow."], "structure": {"cell": {"a": 7.745, "b": 16.683, "c": 7.363, "beta": 107.36}, "sites": [["Cs", "4e", 0, 0.247, 0.25], ["Tl", "4e", 0, 0.9029, 0.25], ["Ti", "4e", 0, 0.544, 0.25], ["Te", "4e", 0, 0.6995, 0.25], ["Te", "8f", 0.2333, 0.4563, 0.5186]], "relaxed_in": "r²SCAN+rVV10", "starting_structure": "a calculated one from the Alexandria database"}, "values": {"mean_charges_e": {"Cs": 0.78, "Tl": 0.45, "Ti": 1.52, "Te": -0.92}, "charges_of_unlike_sites_e": {"Te1": -0.96, "Te2": -0.89}, "mean_basin_volumes_Å3": {"Cs": 40.3, "Tl": 34.6, "Ti": 12.1, "Te": 46.7}}, "ground_state": {"method": "r²SCAN+rVV10", "program": "our DFT code", "energy_above_hull_meV_per_atom": 51, "magnetic_order": "none"}, "run_times": {"this_property": ["Our DFT code, r²SCAN+rVV10 single point with Bader charges (12 atoms, 108 k-points): 34 s on 16 vCPUs (Intel Xeon)."]}}